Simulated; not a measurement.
{"fragment": "IrO", "formula": "IrO", "face": "Ir(100)", "about": "Part of a network of reactions for the thermal atomic layer deposition of Ir on itself. The slab was cut from the crystal at rev-vdW-DF2's lattice (a = 3.859 Å), and is 7.7 Å thick, with its lowest 60% of atoms held. In rev-vdW-DF2 its surface energy is 22% above that of the lowest face that was tried, (111). In rev-vdW-DF2's tests of this slab with Cl, CO and an adatom, a finer k-mesh than the energies' moved an energy of adsorption by up to 0.009 eV (0.5%), a wider cell (where the site was the same) by 0.02 eV (0.9%), and more held layers by 0.06 eV (3.3%), where the percentages are of those energies' mean size. This face is as it was cut. A real clean Ir(100) takes on a denser, nearly hexagonal top layer, which many adsorbates undo, and which wasn't calculated.", "method": "Plane-wave PAW DFT. rev-vdW-DF2 made the structures and vibrations, from starts that learned potentials proposed, and r²SCAN+rVV10, optB88-vdW and RPBE are single points on those structures. optB88-vdW is close kin to rev-vdW-DF2, so their agreement shows little, and RPBE has no dispersion, so it binds large fragments too weakly. A star marks what is adsorbed. Each fragment is alone in its cell on a clean face, where a film that grows is crowded and rough. Energies are electronic, with no zero-point energy unless they say so. The slab is Ir80, with its lowest 48 atoms held, in a cell of 1.19 nm² by 25 Å, with a dipole correction. Its k-mesh is 2×2 shifted for structures and 3×3 shifted for energies, which are extrapolated from a Gaussian smearing of 0.2 eV. Each energy had a search for lower electronic states. rev-vdW-DF2's also tested for a magnet, and the other methods have spin only where it found one. Free molecules and solids were relaxed in rev-vdW-DF2 too, in cells and meshes of their own, and each method has one cutoff for them and the slab. Atoms count as bonded within 1.22 times the sum of their covalent radii plus 0.1 Å, and hollows of different stacking aren't told apart. Wavenumbers are with the slab held still, so by the reduced mass the stretch of a bond to one of its atoms is too low, by up to about half where that atom is much the lighter.", "search": "The learned potential PET-MAD relaxed 40 starts, which were made by docking it at random sites. It then tried 16 changes to the lowest. Another learned potential relaxed 48 more starts. DFT relaxed 2 of the proposed structures.", "known_errors": ["Against 9 binding energies of H, O and small molecules on Ru, Rh and Ir, derived from measurements, the mean absolute error was 0.33 eV (29% of the mean size) in rev-vdW-DF2, 0.49 (43%) in r²SCAN+rVV10, 0.33 (29%) in optB88-vdW and 0.29 (25%) in RPBE. In rev-vdW-DF2, all of them were too strong. RPBE's error is mostly that of NH₃ and two alkanes, which it binds too weakly or not at all. In rev-vdW-DF2, 7 differences between them of over 0.2 eV (0.61 on average) were 25% off, and 100% had the right sign. So rev-vdW-DF2 missed our pass mark (0.2 eV and 25%, with differences under 50% off and 85% right in sign). Trends between faces are barely tested. No measured case had a halogen, a precursor or a large ligand, or was on Mo or a compound.", "In all 26 whole reactions that were checked against tabulated enthalpies (of metal halides, carbonyls and RuO₄), all four methods put the way from the gaseous precursor to the film too far uphill, by a mean 1.6 to 1.9 eV a molecule (47% to 57% of the mean size). Their spread doesn't show this error, and how it's shared among the steps is unknown.", "A random 75 early fragments were searched again, about three times as hard and from another seed. In rev-vdW-DF2 that found a state over 0.1 eV lower (3% of a mean formation energy) in 6 of them, by at most 0.8 eV. The larger ones among them had had about 50 to 65 starts on PET-MAD, where later ones have 112."], "first_starts_that_became_something_else_on_PET-MAD": {"Ir* + O*": 1}, "formation_energy_eV": {"reaction": "Ir(solid) + H2O(g) → IrO* + H2(g)", "rev-vdW-DF2": 0.25, "r²SCAN+rVV10": 0.29, "optB88-vdW": 0.13, "RPBE": 0.21, "range": "0.16 eV, 73% of their mean size (0.16 eV without RPBE)", "signs": "agree"}, "in_rev-vdW-DF2": {"bonded": "Ir to 4 Ir", "bonds_to_the_slab_Å": {"Ir1–Ir(s)": [2.56, 2.56, 2.56, 2.56]}, "own_bonds_Å": {"Ir1–O2": 1.7}, "bader_charge_e": -0.07, "bader_charges_e": {"Ir1": 0.55, "O2": -0.61}, "work_function_eV": {"clean": 5.81, "with_it": 6.14}, "d_band_centre_of_the_bonded_atoms_when_clean_eV": -2.02, "largest_move_of_a_slab_atom_Å": 0.07, "wavenumbers_cm-1": "84 85 148 178 179 937", "poses_and_their_eV_above_it_on_the_structures_mesh": [["Ir to 4 Ir", 0.0], ["Ir to 4 Ir; O to 2 Ir", 1.31]], "structure_Å": "Ir1 0.00 0.00 1.72; O2 0.00 0.00 3.42; Ir(s) -1.38 -1.38 0.06; Ir(s) -1.38 1.38 0.06; Ir(s) 1.38 -1.38 0.06; Ir(s) 1.38 1.38 0.06"}, "run_times": ["a search for a fragment's poses with the learned potential PET-MAD (82 atoms): 156 s on 16 vCPUs (AMD EPYC).", "relaxations with a learned potential, and not DFT (82 atoms): 6 s on one shared H100.", "rev-vdW-DF2 relaxation of a slab, 3 runs (80 to 82 atoms): 58 to 346 s each on 16 vCPUs (AMD EPYC, Intel Xeon).", "rev-vdW-DF2 single point on a slab, with a search for lower electronic states, 3 runs (80 to 82 atoms): 29 to 641 s each on 16 vCPUs (AMD EPYC).", "r²SCAN+rVV10 single point on a slab, with a search for lower electronic states, 2 runs (80 to 82 atoms): 193 to 1,050 s each on 16 vCPUs (AMD EPYC, Intel Xeon).", "optB88-vdW single point on a slab, with a search for lower electronic states, 2 runs (80 to 82 atoms): 49 to 104 s each on 16 vCPUs (AMD EPYC).", "RPBE single point on a slab, with a search for lower electronic states, 2 runs (80 to 82 atoms): 48 to 56 s each on 16 vCPUs (AMD EPYC).", "rev-vdW-DF2 force constants of an adsorbate by finite differences in the DFT code (82 atoms): 257 s on 16 vCPUs (AMD EPYC)."]}